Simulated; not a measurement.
{"formula": "C7H4N2O2", "space_group": "P2_12_12_1", "property": "spin–orbit splittings at the band edges", "method": {"name": "r²SCAN with spin–orbit coupling", "program": "dft", "known_error": "In our tests on 11 semiconductors with no atom heavier than tellurium, r²SCAN's split-off energies were typically 5% under the measured ones (in Carrier and Wei, arXiv:cond-mat/0403409), while its gaps are usually too narrow, and its spin splittings have had only one test against measurement (Sakano et al., arXiv:1205.3005)."}, "notes": ["The bands, and so the gap, were made self-consistent with spin–orbit coupling, with no atom moved.", "Coordinates of k are in the reciprocal axes of the conventional cell.", "The remaining notes are on the crystal's structure and ground state.", "In a crystal of molecules, the gap in r²SCAN+rVV10 was typically 35 to 45% narrower than by G₀W₀ in our tests."], "structure": {"cell": {"a": 4.993, "b": 5.971, "c": 21.199}, "sites": [["C", "4a", 0.0241, 0.2471, 0.0991], ["C", "4a", 0.0219, 0.3542, 0.7919], ["C", "4a", 0.0195, 0.0561, 0.3261], ["C", "4a", 0.0975, 0.8459, 0.3485], ["C", "4a", 0.1837, 0.6696, 0.1432], ["C", "4a", 0.227, 0.3611, 0.0684], ["C", "4a", 0.1974, 0.4298, 0.5909], ["H", "4a", 0.0423, 0.5849, 0.4174], ["H", "4a", 0.1202, 0.1262, 0.2853], ["H", "4a", 0.1749, 0.7116, 0.5278], ["H", "4a", 0.2524, 0.8314, 0.1596], ["O", "4a", 0.0702, 0.6197, 0.9236], ["O", "4a", 0.137, 0.907, 0.9838], ["N", "4a", -0.0181, 0.3103, 0.5589], ["N", "4a", 0.1999, 0.2661, 0.8178]], "relaxed_in": "r²SCAN+rVV10", "starting_structure": "a measured one from the Crystallography Open Database"}, "values": {"r²SCAN_gap_without_the_coupling_eV": 2.97, "r²SCAN_gap_with_the_coupling_eV": 2.97, "valence_top_at": "near k = (0.44, 0.4, 0)", "conduction_bottom_at": "near k = (0.5, 0.42, 0.5)", "valence_spin_splitting_meV": 0, "conduction_spin_splitting_meV": 0}, "ground_state": {"method": "r²SCAN+rVV10", "program": "dft", "energy_above_hull_meV_per_atom": 547, "magnetic_order": "none"}, "notes_on_the_results": {"notes": ["Without the coupling, neither edge is a threefold level that lies clear of the other bands, so no split-off energy is given.", "Spins at the valence edge: the band's two branches lie within 1 meV of each other. The edge lies 0.135 Å⁻¹ from the zone-boundary point k = (0.5, 0.5, 0), where time reversal makes them meet, and 8.6 meV higher than the band there. That is more than the splitting, so the edge has been moved by something else, and no linear coefficient describes it.", "Spins at the conduction edge: the band's two branches lie within 1 meV of each other. The edge lies 0.088 Å⁻¹ from the zone-boundary point k = (0.5, 0.5, 0.5), where time reversal makes them meet, and 5.8 meV lower than the band there. That is more than the splitting, so the edge has been moved by something else, and no linear coefficient describes it."]}, "run_times": {"this_property": ["r²SCAN single point (60 atoms, 16 k-points): 33 s on 4 vCPUs (Intel Xeon).", "r²SCAN single point (60 atoms, 60 k-points): 12 s on 16 vCPUs (AMD EPYC).", "r²SCAN single point with band energies, 6 runs (60 atoms, 16 k-points): from 7 s (bands at 8 k-points) to 54 s (bands at 38 k-points) on 16 vCPUs, summing to 3.3 min.", "r²SCAN+SOC single point with band energies (60 atoms, 16 k-points, with a search for the band edges over many further k-points): 3.0 min on 16 vCPUs (Intel Xeon).", "Together these used 1.8 vCPU-hours."]}}